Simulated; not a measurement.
{"formula": "Ca2Ni3AgSb4", "space_group": "P-4m2", "property": "optical response and colour of a metal", "method": {"name": "r²SCAN", "program": "dft", "known_error": "In our tests on 21 metals, its reflectance near 633 nm missed the measured one by 4 percentage points in the median, but by 19 to 28 in copper, TiN and AuAl₂, and in an earlier test by 38 in VN."}, "notes": ["The spectrum is that of independent particles, without local fields or spin–orbit coupling. The free electrons' damping isn't calculated, but taken as 0.1 eV. The transitions between bands are smeared by 0.1 eV, and their lifetimes, which would smooth peaks and dips, are left out.", "A reflectance is a flat surface's at normal incidence, and the colour is that of its mirror reflection in daylight. They and ε are means over polarisations. The film is free-standing and has that mean ε, and the sunlight is AM1.5G. The sphere is far smaller than the wavelength, and a value for a range is a mean over photon energy. The dip is the lowest clear local minimum from 390 to 750 nm, and its place is only rough.", "The lowest plasmon is taken as the first energy at which ε₁ rises through zero with an ε₂ under 2, or under 5 if that zero is sharp. The strongest peak of energy loss can lie far higher. Over 8 eV ε₁ often grazes zero, so the plasmon can be many eV wide, and another zero could have counted. Its energy hasn't been tested against measurement."], "values": {"unscreened_plasma_energy_of_free_electrons_eV": 3.85, "least_unscreened_plasma_energy_over_polarisations_eV": 3.22, "polarisation_of_plasmon_and_onset": "across c", "lowest_plasmon_eV": 14.35, "interband_onset_eV": null, "reflectance_percent": {"450 nm": 42, "550 nm": 29, "633 nm": 41, "650 nm": 44}, "permittivity_at_633_nm": {"ε1": -1.2, "ε2": 7.7}, "dip_in_reflectance": {"wavelength_nm": 550, "reflectance_percent": 29}, "interband_ε2": {"0.5 eV": 72, "0.75 eV": 42, "1 eV": 28, "1.25 eV": 19, "1.5 eV": 12, "2 eV": 7.4, "3 eV": 11, "5 eV": 8.4}, "plasmonic_quality_−ε1/ε2_at_633_nm": 0.15, "colour_CIELAB": {"L*": 64, "a*": 11, "b*": -9, "C*": 14}, "sunlight_absorbed_by_an_opaque_piece_percent": 45, "daylight_through_a_10_nm_film_percent": 49, "width_of_hyperbolic_range_eV": 0.0, "absorption_of_a_small_sphere_in_water_um2_per_um3": {"400 to 700 nm": 20, "700 to 1350 nm": 8.5}, "mean_interband_ε2_from_800_to_2500_nm": 32}, "structure": {"cell": {"a": 4.464, "c": 10.476}, "sites": [["Ca", "2g", 0, 0.5, 0.248], ["Ni", "1a", 0, 0, 0], ["Ni", "2g", 0, 0.5, 0.6186], ["Ag", "1b", 0.5, 0.5, 0], ["Sb", "1c", 0.5, 0.5, 0.5], ["Sb", "1d", 0, 0, 0.5], ["Sb", "2g", 0, 0.5, 0.8552]], "relaxed_in": "r²SCAN", "starting_structure": "a calculated one from the Alexandria database"}, "ground_state": {"method": "r²SCAN", "program": "dft", "energy_above_hull_meV_per_atom": 79, "magnetic_order": "none"}, "notes_on_the_results": {"notes": ["The free electrons' plasma energy is 3.85 eV (4.1 across c and 3.2 along c). The plasmon is given for light polarised across c, where the crystal conducts best. That polarisation's ε₁ first rises through zero at 2.10 eV, but with an ε₂ of 7.5 that is too damped to count as a plasmon. The lowest zero that is sharp, or has little loss, is the plasmon at 14.35 eV.", "Up to 8 eV, the mean ε₂ of the transitions between bands has a local peak of 12 at 2.7 eV. For light polarised across c, the ε₂ of the transitions between bands is already over 1 at 0.3 eV, the lowest energy that is looked at, so no onset is given. A clear window, in which it stays under 1 just above the plasmon, is looked for only where the plasmon lies under 5 eV.", "At 633 nm, depending on the polarisation, it reflects 43% across c and 38% along c, a contrast of 4 points by the unrounded values.", "Between 0.5 and 5 eV, a small sphere of it in water absorbs with its most prominent peak at 1.91 eV, where its cross-section for each volume is 25 μm² per μm³ and ε is −1.8 + 6.7i. By 5 eV that cross-section has risen further, to 52. The sphere's plasmon needs ε₁ near −3.5 and a small ε₂.", "From 4.55 eV to 5.49 eV, ε₁ is negative for one polarisation and positive for another, and that is the widest of several such stretches. But to count as hyperbolic it has to be larger in size than ε₂ in both, and no such range is 0.05 eV wide. Within that stretch it comes nearest at 5.24 eV, where ε is −1.8 + 9.1i across c and 1.3 + 7.5i along c."]}, "run_times": {"this_property": ["r²SCAN single point with independent-particle optics (10 atoms, 294 k-points, 147-point k-mesh for the optics, 163 bands, k·p interpolation between the k-points): 3.3 min on 4 vCPUs (Intel Xeon)."]}}